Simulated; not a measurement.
{"formula": "Ca2N", "space_group": "R-3m", "property": "relaxed structure and ground state", "method": {"name": "optB86b-vdW", "program": "VASP 6.6.1", "in_general": "The crystal is relaxed with density functional theory in VASP, a plane-wave PAW code, using optB86b-vdW, a nonlocal van der Waals functional, with spin. DFT starts from a learned potential's guess (PET-MAD or PET-OMat) where that lies near the starting structure, and from the starting structure too where the guess goes far. A few collinear magnetic orders are tried wherever a moment survives, and the relaxation keeps the starting symmetry unless such an order lowers it. All this is at 0 K, for perfectly ordered crystals, without zero-point energy, spin–orbit coupling or a Hubbard U. VASP gives the energies, forces and stresses, and our own optimiser moves the atoms and the cell, with the stress corrected for the finite cutoff."}, "values": {"volume_Å3_per_atom": 23.25, "density_g_per_cm3": 2.24, "formation_energy_eV_per_atom": -0.911, "band_gap_eV": 0.0, "magnetic_order": "none"}, "structure": {"cell": {"a": 3.569, "c": 18.969}, "sites": [["Ca", "6c", 0, 0, 0.2674], ["N", "3a", 0, 0, 0]], "relaxed_in": "optB86b-vdW", "starting_structure": "a measured one from the Crystallography Open Database", "before_relaxation": {"space_group": "R-3m", "cell": {"a": 3.627, "c": 18.972}, "sites": [["Ca", "6c", 0, 0, 0.2663], ["N", "3a", 0, 0, 0]]}}, "measured": ["Measured at 298 K: a = 3.627 Å and c = 18.972 Å (Baker et al., Acta Crystallographica E, 2001; COD 2200084). The relaxed volume is 3.2% smaller. In the measured cell, the relaxed fractional coordinates put every atom within 0.03 Å of its measured place."], "notes_on_the_results": {"notes": ["Relaxed Ca₂N: space group R-3m, 3 atoms in the primitive cell, 23.25 Å³ per atom, 2.24 g/cm³", "Neighbours: Ca has 3 N at 2.41 Å [CaN₃, with angles of 96°]. N has 6 Ca at 2.41 Å [NCa₆ octahedron, angles 84 to 96°]. The shortest Ca–Ca distance is 3.24 Å.", "The strongest bonds, judged by their lengths, form layers, and the shortest contact between those is Ca–Ca at 4.34 Å.", "Formation energy: −0.911 eV per atom, from fcc Ca (space group Fm-3m) and N₂ molecules.", "Magnetism: no moments survive from a start with parallel spins. The first, coarse run had moments, which died in the relaxation.", "Band gap (optB86b-vdW): none, so it is a metal. The density of states at the Fermi level, averaged over about 0.1 eV, is 0.31 per eV per atom."]}, "run_times": {"this_calculation": ["VASP, optB86b-vdW single point (3 atoms, 64 k-points, spin-polarised, light settings): 25 s on 16 vCPUs (AMD EPYC).", "The learned potential PET-OMat, finite-difference Hessian to precondition DFT's relaxation, 2 runs (3 atoms): 7 to 9 s each on 4 vCPUs.", "VASP, optB86b-vdW relaxation, 2 runs (3 atoms): 2.1 min (256 k-points, spin-polarised, 5 steps) and 2.2 min (1,728 k-points, 3 steps) on 16 vCPUs.", "VASP, optB86b-vdW single point with band energies (3 atoms, 784 k-points, bands at 180 k-points): 58 s on 16 vCPUs (Intel Xeon).", "Together these used 93 vCPU-minutes."]}}